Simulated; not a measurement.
{"fragment": "MoH2Cp2", "formula": "MoC10H12", "abbreviations": {"Cp": "cyclopentadienyl, C5H5"}, "face": "tetragonal MoSi₂(110)", "about": "Part of a network of reactions for the thermal atomic layer deposition of MoSi2 on itself. The slab was cut from the crystal at rev-vdW-DF2's lattice (a = 3.215, c = 7.867 Å), and is 6.8 Å thick, with its lowest 50% of atoms held and Mo and Si outermost. In rev-vdW-DF2 its surface energy is 8% above that of the lowest face that was tried, (112), at chemical potentials midway between those of the film's equilibria with its two neighbouring solids. In rev-vdW-DF2's tests of this slab with Cl, CO and an adatom, a finer k-mesh than the energies' moved an energy of adsorption by up to 0.005 eV (0.2%), a wider cell (where the site was the same) by 0.007 eV (0.3%), and more held layers by 0.04 eV (2.1%), where the percentages are of those energies' mean size. The film is taken to be this form of the crystal, though it may grow in another, or be amorphous.", "method": "Plane-wave PAW DFT. rev-vdW-DF2 made the structures and vibrations, from starts that learned potentials proposed, and r²SCAN+rVV10, optB88-vdW and RPBE are single points on those structures. optB88-vdW is close kin to rev-vdW-DF2, so their agreement shows little, and RPBE has no dispersion, so it binds large fragments too weakly. A star marks what is adsorbed. Each fragment is alone in its cell on a clean face, where a film that grows is crowded and rough. Energies are electronic, with no zero-point energy unless they say so. The slab is Mo36Si72, with its lowest 54 atoms held, in a cell of 1.61 nm² by 25 Å, with a dipole correction. Its k-mesh is 2×2 shifted for structures and 3×3 shifted for energies, which are extrapolated from a Gaussian smearing of 0.2 eV. Each energy had a search for lower electronic states. rev-vdW-DF2's also tested for a magnet, and the other methods have spin only where it found one. Free molecules and solids were relaxed in rev-vdW-DF2 too, in cells and meshes of their own, and each method has one cutoff for them and the slab. Atoms count as bonded within 1.22 times the sum of their covalent radii plus 0.1 Å, and hollows of different stacking aren't told apart. Wavenumbers are with the slab held still, so by the reduced mass the stretch of a bond to one of its atoms is too low, by up to about half where that atom is much the lighter.", "search": "The learned potential PET-MAD relaxed 112 starts, which were made by bringing the free molecule down onto the face, and as that could put its centre on the slab, 72 more that were docked. It then tried 96 changes to the lowest. Another learned potential relaxed 144 more starts. DFT relaxed 4 of the proposed structures.", "known_errors": ["Against 9 binding energies of H, O and small molecules on Ru, Rh and Ir, derived from measurements, the mean absolute error was 0.33 eV (29% of the mean size) in rev-vdW-DF2, 0.49 (43%) in r²SCAN+rVV10, 0.33 (29%) in optB88-vdW and 0.29 (25%) in RPBE. In rev-vdW-DF2, all of them were too strong. RPBE's error is mostly that of NH₃ and two alkanes, which it binds too weakly or not at all. In rev-vdW-DF2, 7 differences between them of over 0.2 eV (0.61 on average) were 25% off, and 100% had the right sign. So rev-vdW-DF2 missed our pass mark (0.2 eV and 25%, with differences under 50% off and 85% right in sign). Trends between faces are barely tested. No measured case had a halogen, a precursor or a large ligand, or was on Mo or a compound.", "In all 26 whole reactions that were checked against tabulated enthalpies (of metal halides, carbonyls and RuO₄), all four methods put the way from the gaseous precursor to the film too far uphill, by a mean 1.6 to 1.9 eV a molecule (47% to 57% of the mean size). Their spread doesn't show this error, and how it's shared among the steps is unknown.", "A random 75 early fragments were searched again, about three times as hard and from another seed. In rev-vdW-DF2 that found a state over 0.1 eV lower (3% of a mean formation energy) in 6 of them, by at most 0.8 eV. The larger ones among them had had about 50 to 65 starts on PET-MAD, where later ones have 112."], "first_starts_that_became_something_else_on_PET-MAD": {"MoCp2(H2)*": 3, "MoCp2* + H2*": 2, "MoHCp2* + H*": 1}, "adsorption_energy_eV": {"reaction": "MoH2Cp2(g) → MoH2Cp2*", "rev-vdW-DF2": -2.82, "r²SCAN+rVV10": -2.84, "optB88-vdW": -2.83, "RPBE": -0.8, "range": "2.04 eV, 88% of their mean size (0.02 eV without RPBE)", "signs": "agree"}, "formation_energy_eV": {"reaction": "Mo(solid) + 10 CH4(g) → MoH2Cp2* + 14 H2(g)", "rev-vdW-DF2": 8.97, "r²SCAN+rVV10": 10.33, "optB88-vdW": 8.95, "RPBE": 12.32, "range": "3.37 eV, 33% of their mean size (1.38 eV without RPBE)", "signs": "agree"}, "desorption": {"about": "Whole, by detailed balance with an ideal gas, assuming that every collision sticks with no barrier, on 15 sites a nm². It may react sooner. The adsorbate's atoms vibrate harmonically on a rigid slab, with imaginary modes and those under 50 cm⁻¹ raised to that, which understates the entropy of what is loosely bound.", "°C": [200, 300, 400], "rev-vdW-DF2_zero_point_change_on_adsorbing_eV": -0.1, "free_energy_of_adsorption_at_10_Pa_eV": {"rev-vdW-DF2": [-1.55, -1.28, -1.01], "r²SCAN+rVV10": [-1.57, -1.3, -1.03], "optB88-vdW": [-1.56, -1.29, -1.02], "RPBE": [0.48, 0.75, 1.02]}, "log10_rate_constant_per_s": {"rev-vdW-DF2": [-12.8, -7.5, -3.9], "r²SCAN+rVV10": [-13.0, -7.7, -4.0], "optB88-vdW": [-12.9, -7.6, -4.0], "RPBE": [8.8, 10.3, 11.3], "range": [21.8, 18.0, 15.3], "range_without_RPBE": [0.2, 0.2, 0.1]}}, "in_rev-vdW-DF2": {"bonded": "Mo to 2 Mo and 2 Si; C to 1 Mo (×2); H to 1 Mo (×2)", "bonds_to_the_slab_Å": {"Mo1–Si(s)": [2.46, 2.56], "Mo1–Mo(s)": [3.06, 3.21], "C14–Mo(s)": [2.55], "C16–Mo(s)": [2.51], "H22–Mo(s)": [1.95], "H23–Mo(s)": [1.93]}, "own_bonds_Å": {"Mo1–C2": 2.31, "Mo1–C4": 2.33, "C2–C4": 1.43, "Mo1–C6": 2.37, "C4–C6": 1.42, "Mo1–C8": 2.39, "C6–C8": 1.42, "Mo1–C10": 2.33, "C2–C10": 1.43, "C8–C10": 1.42, "Mo1–C12": 2.33, "C12–C14": 1.49, "C14–C16": 1.41, "C16–C18": 1.46, "C12–C20": 1.47, "C18–C20": 1.36, "Mo1–H22": 1.84, "Mo1–H23": 1.86}, "bader_charge_e": -0.57, "bader_charges_e": {"Mo1": 1.0, "C2": -0.13, "C4": -0.12, "C6": -0.11, "C8": -0.12, "C10": -0.12, "C12": -0.22, "C14": -0.14, "C16": -0.15, "C18": -0.06, "C20": -0.05}, "work_function_eV": {"clean": 4.45, "with_it": 3.98}, "d_band_centre_of_the_bonded_atoms_when_clean_eV": -0.11, "largest_move_of_a_slab_atom_Å": 0.11, "wavenumbers_cm-1": "49 67 74 84 117 126 136 147 189 194 247 261 325 342 344 541 557 563 572 587 614 705 743 773 774 787 795 807 809 813 821 867 878 885 886 967 972 987 994 1018 1028 1044 1046 1056 1090 1104 1108 1185 1229 1230 1254 1340 1346 1355 1366 1382 1398 1410 1493 2935 2996 3069 3095 3099 3116 3131 3136 3146 3152", "poses_and_their_eV_above_it_on_the_structures_mesh": [["Mo to 2 Mo and 2 Si; C to 1 Mo (×2); H to 1 Mo (×2)", 0.0], ["Mo to 2 Mo and 2 Si; C to 1 Mo (×3); H to 1 Mo (×2)", 0.09], ["Mo to 2 Mo and 2 Si; C to 1 Mo (×2); H to 1 Mo (×2)", 0.09]], "structure_Å": "Mo1 0.00 0.00 2.13; C2 -0.10 1.12 4.15; H3 0.81 1.47 4.63; C4 -0.72 -0.15 4.34; H5 -0.36 -0.96 4.98; C6 -1.90 -0.20 3.53; H7 -2.59 -1.03 3.44; C8 -2.01 1.05 2.86; H9 -2.88 1.36 2.26; C10 -0.90 1.86 3.21; H11 -0.71 2.87 2.87; C12 1.79 -1.25 2.91; H13 1.82 -0.58 3.79; C14 3.18 -1.34 2.37; H15 3.87 -0.50 2.46; C16 3.60 -2.69 2.40; H17 4.65 -3.00 2.48; C18 2.49 -3.48 2.92; H19 2.50 -4.57 3.03; C20 1.46 -2.65 3.25; H21 0.50 -2.97 3.65; H22 1.37 1.20 1.84; H23 -0.67 -1.71 1.82; Si(s) 1.25 -0.84 0.06; Si(s) -1.11 0.52 0.00; Mo(s) 1.24 1.81 0.00; Mo(s) -1.05 -2.13 -0.02; Mo(s) 3.50 -2.12 -0.04"}, "run_times": ["a search for a fragment's poses with the learned potential PET-MAD (131 atoms): 2,233 s on 16 vCPUs (AMD EPYC).", "relaxations with a learned potential, and not DFT (131 atoms): 33 s on one shared H100.", "rev-vdW-DF2 relaxation of a slab, 5 runs (108 to 131 atoms): 53 to 1,012 s each on 16 vCPUs (AMD EPYC, Intel Xeon).", "rev-vdW-DF2 single point on a slab, with a search for lower electronic states, 4 runs (108 to 131 atoms): 39 to 1,537 s each on 16 vCPUs (AMD EPYC, Intel Xeon).", "r²SCAN+rVV10 single point on a slab, with a search for lower electronic states, 2 runs (108 to 131 atoms): 268 to 594 s each on 16 vCPUs (AMD EPYC, Intel Xeon).", "optB88-vdW single point on a slab, with a search for lower electronic states, 2 runs (108 to 131 atoms): 76 to 203 s each on 16 vCPUs (AMD EPYC, Intel Xeon).", "RPBE single point on a slab, with a search for lower electronic states, 2 runs (108 to 131 atoms): 95 to 121 s each on 16 vCPUs (Intel Xeon).", "rev-vdW-DF2 force constants of an adsorbate by finite differences in the DFT code, 4 runs (131 atoms): 641 to 1,900 s each on 16 vCPUs (AMD EPYC, Intel Xeon)."]}